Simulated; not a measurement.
{"formula": "Sn3Se2S2", "space_group": "C2/m", "property": "relaxed structure and formation energy", "method": {"name": "r²SCAN+rVV10", "program": "dft", "known_error": "On crystals of molecules or chains in our tests, it missed measured formation enthalpies by 0.07 eV per atom and volumes by 3% on average. Its competing phases and elements may have used any of our builds. Put on one zero, their energies agreed within 0.13 meV per atom in nine of ten, but about one magnetic run in fifty ended in another state."}, "notes": ["A learned potential took the relaxation's first steps, and DFT finished it. No distortion of lower symmetry was looked for, except any that an order of spins or orbitals brings, so the crystal may be unstable against one.", "The values with spin–orbit coupling rest on a further run, with no atom moved. All the others leave it out.", "The hull is built from a list of measured and predicted phases of these elements, in the same method. Most of those were relaxed by a learned potential and then loosely by DFT, which in a few left the potential's cell as it was.", "A label such as Sn1 counts that element's sites, in the structure's order.", "The formation energy is relative to grey Sn, trigonal Se and orthorhombic S₈."], "caution": "Some of these results are doubtful; see the notes after them.", "values": {"formation_energy_eV_per_atom": -0.453, "energy_above_hull_meV_per_atom": 44, "cohesive_energy_eV_per_atom": 3.59, "band_gap_eV": 0.6, "gap_is_direct": false, "least_direct_gap_eV": 0.98, "density_g_per_cm3": 4.92, "volume_Å3_per_atom": 27.87, "magnetic_order": "none", "formation_energy_with_spin_orbit_eV_per_atom": -0.445, "band_gap_with_spin_orbit_eV": 0.59, "least_direct_gap_with_spin_orbit_eV": 0.96, "dimensions_of_bonding": 1, "is_polar": false, "nearest_neighbours_Å": {"Sn–S": 2.62, "Sn–Se": 2.65}, "neighbours": {"Sn1": "4 S at 2.62 Å and 2 Se at 2.65 Å [SnS₄Se₂ octahedron, angles 85 to 95°]", "Sn2": "3 S (1 at 2.66 and 2 at 3.33 Å) and 2 Se at 2.76 Å [SnSSe₂ trigonal pyramid]", "Se": "3 Sn (1 at 2.65 and 2 at 2.76 Å)", "S": "5 Sn (2 at 2.62, 1 at 2.66 and 2 at 3.33 Å)"}, "shortest_distances_of_other_pairs_Å": {"Sn–Sn": 3.86}, "lowest_mixture_of_other_formulas": [{"formula": "SnSe", "space_group": "Pnma", "share_of_atoms": 0.571, "formation_energy_eV_per_atom": -0.478, "structure_is_from": "the Materials Project"}, {"formula": "SnS2", "space_group": "P-3m1", "share_of_atoms": 0.429, "formation_energy_eV_per_atom": -0.521, "structure_is_from": "the Materials Project"}], "energy_above_that_mixture_meV_per_atom": 44}, "structure": {"cell": {"a": 12.36, "b": 3.861, "c": 9.126, "beta": 116.39}, "sites": [["Sn", "2a", 0, 0, 0], ["Sn", "4i", 0.206, 0, 0.7266], ["Se", "4i", 0.1508, 0, 0.3156], ["S", "4i", 0.3713, 0, 0.0372]], "relaxed_in": "r²SCAN+rVV10", "before_relaxation": {"source": "a calculated one from the Alexandria database", "space_group": "P-1", "cell": {"a": 3.933, "b": 6.673, "c": 8.903, "alpha": 104.01, "beta": 101.91, "gamma": 107.09}, "sites": [["Sn", "1a", 0, 0, 0], ["Sn", "2i", 0.4736, 0.7025, 0.2619], ["Se", "2i", 0.1611, 0.0304, 0.3144], ["S", "2i", 0.3319, 0.7055, 0.9548]]}}, "notes_on_the_results": {"notes": ["With a gap as narrow as this crystal's, r²SCAN+rVV10 can put the wrong valley lowest, as it does in Ge.", "The crystal's relaxation began in space group P-1 with 7 atoms in the primitive cell, and ended within 0.03 Å of the higher symmetry of space group C2/m.", "Through its 2 Se and 4 S, Sn1 shares edges with 8 Sn, and corners with 4 Sn (Sn–S–Sn 151°). Through its 2 Se and 3 S, Sn2 shares edges with 7 Sn, and corners with 2 Sn (Sn–S–Sn 151°).", "The strongest bonds, judged by their lengths, form chains, and the shortest contact between those is Sn–S at 3.33 Å.", "No other structure of this formula was found to lie lower.", "No moments survive from a start with parallel spins.", "The band gap is indirect, from a point near k = (1, 0.06, −0.5) to Γ. The least direct gap lies at a point near k = (0.12, 0, −0.13). Here k is in the reciprocal axes of the conventional cell.", "At its size, the gap in r²SCAN+rVV10 is typically 20 to 40% too narrow, by our tests, and can be under half the real one."]}, "run_times": {"relaxation_and_ground_state": ["The learned potential PET-MAD, first guess at the structure, which DFT may not use (7 atoms): 13 s on 4 vCPUs (Intel Xeon).", "r²SCAN+rVV10 single point, 2 runs (7 atoms): 6 s (84 k-points) and 23 s (60 k-points, spin-polarised) on 4 vCPUs.", "r²SCAN+rVV10 relaxation, 2 runs (7 atoms): 27 s (240 k-points, 2 steps) and 50 s (112 k-points, 10 steps) on 4 vCPUs (Intel Xeon).", "r²SCAN+rVV10 single point with band energies (7 atoms, 120 k-points, bands at 365 k-points): 6 s on 16 vCPUs (AMD EPYC 9R45).", "r²SCAN+rVV10 single point with band energies (7 atoms, 120 k-points, bands at 45 k-points): 11 s on 4 vCPUs (Intel Xeon 6975P-C).", "r²SCAN+rVV10+SOC single point with band energies (7 atoms, 84 k-points, bands at 16 k-points): 3 s on one H100 GPU.", "Together these used 10 vCPU-minutes and 3 s of an H100."]}}